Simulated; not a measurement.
{"formula": "Y2PtAg", "space_group": "Pmc2_1", "property": "Bader charges", "method": {"name": "r²SCAN, with Bader's analysis of the density", "program": "our DFT code", "known_error": "In our tests on over 100 crystals, our DFT code's and VASP's mean charges of an element differed by 0.01 e in the median, and by about 0.3 e at most, in perchlorates, where our DFT code's match a calculation with all the electrons."}, "notes": ["A Bader charge is not an oxidation state: in a salt it's usually smaller, and in an alloy it also counts how the atoms share the space.", "Our own script averages the atoms' charges, and gives any maximum of the density on a bond between two like atoms of a non-metal or metalloid to those atoms.", "Electrons between the atoms, as in an electride, count as an atom's unless the density has a maximum there.", "The values leave out spin–orbit coupling."], "values": {"mean_charges_e": {"Y": 1.67, "Pt": -2.04, "Ag": -1.3}, "mean_basin_volumes_Å3": {"Y": 16.4, "Pt": 32.0, "Ag": 27.9}}, "structure": {"cell": {"a": 4.64, "b": 5.613, "c": 7.125}, "sites": [["Y", "2a", 0, 0.1216, 0], ["Y", "2b", 0.5, 0.4079, 0.3708], ["Pt", "2a", 0, 0.3905, 0.6443], ["Ag", "2b", 0.5, 0.0917, 0.718]], "relaxed_in": "r²SCAN", "starting_structure": "a calculated one, made by putting other elements into a structure from the Materials Project or the Crystallography Open Database and relaxing it with the learned potential PET-OMat"}, "ground_state": {"method": "r²SCAN", "program": "our DFT code", "energy_above_hull_meV_per_atom": 11, "magnetic_order": "none"}, "notes_on_the_results": {"notes": ["The remaining notes are on the crystal's structure and ground state.", "The crystal lies 11 meV per atom above another structure of this formula, one built by analogy with a form of Nd₂PtAg, in space group P2_1/m."]}, "run_times": {"this_property": ["Our DFT code, r²SCAN single point with Bader charges (8 atoms, 480 k-points): 48 s on 4 vCPUs (AMD EPYC)."]}}